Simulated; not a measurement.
{"formula": "CaRhAu", "space_group": "Imma", "property": "plasma frequency and Fermi velocity", "method": {"name": "r²SCAN", "program": "The DFT code and BoltzTraP2 26.3.1", "known_error": "In our tests on 28 metals, its plasma frequencies missed the measured ones by 13% in the median and were mostly too high, most of all in the magnets Fe and FeSn, at 1.7 and 2.6 times the measured."}, "notes": ["BoltzTraP2 interpolated the bands from 729 irreducible k-points. The sums over the Fermi surface are at 300 K, without spin–orbit coupling. The plasma frequency is Drude's, unscreened. All electrons are taken to have one mean free path λ, which isn't calculated. Correlations that make electrons heavier are left out."], "values": {"plasma_frequency_eV": 4.05, "rms_fermi_velocity_1e5_m_per_s": 4.12, "resistivity_times_mean_free_path_1e-16_ohm_m2": 13.8, "lowest_plasma_frequency_eV": 3.83, "highest_plasma_frequency_eV": 4.46, "resistivity_times_mean_free_path_along_best_axis_1e-16_ohm_m2": 12.3, "resistivity_times_mean_free_path_along_worst_axis_1e-16_ohm_m2": 15.1}, "structure": {"cell": {"a": 5.415, "b": 5.561, "c": 7.647}, "sites": [["Ca", "4e", 0, 0.25, 0.6172], ["Rh", "4c", 0.25, 0.25, 0.25], ["Au", "4a", 0, 0, 0]], "relaxed_in": "r²SCAN", "starting_structure": "a calculated one, made by putting other elements into a structure from the Materials Project or the Crystallography Open Database and relaxing it with the learned potential PET-OMat"}, "ground_state": {"method": "r²SCAN", "program": "dft", "energy_above_hull_meV_per_atom": 21, "magnetic_order": "none"}, "notes_on_the_results": {"notes": ["The plasma frequency is 4.46 eV along a, 3.84 along b and 3.83 along c, with a root mean square of 4.05. On their own k-mesh, these sums have 0.71 states per eV and atom at the Fermi level.", "The resistivity times λ is 12.3 × 10⁻¹⁶ Ω m² along a, 14.4 along b and 15.1 along c, with a harmonic mean of 13.8."]}, "run_times": {"this_property": ["r²SCAN single point with band energies (6 atoms, 384 k-points, bands at 110 k-points): 15 s on 4 vCPUs (AMD EPYC).", "r²SCAN single point with band energies, 4 runs (6 atoms, 384 k-points): from 9 s (bands at 280 k-points) to 23 s (bands at 729 k-points) on 16 vCPUs (AMD EPYC), summing to 52 s.", "BoltzTraP2, band interpolation and Boltzmann transport, 3 runs (6 atoms, 5 bands): from 6 s (110 irreducible k-points) to 11 s (729 irreducible k-points) on 4 vCPUs (AMD EPYC), summing to 23 s.", "Together these used 16 vCPU-minutes."]}}